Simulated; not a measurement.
{"formula": "C12H17N3O2", "space_group": "P-1", "property": "effective masses", "method": {"name": "r²SCAN+rVV10 without spin–orbit coupling or phonons, as the bare bands' conductivity masses, averaged over each edge's carriers at 300 K", "program": "The DFT code and BoltzTraP2 26.3.1"}, "notes": ["A carrier's mass is the harmonic mean over directions.", "The distance to the next band is the least at one k-point, among the states within 0.1 eV of the edge.", "A density-of-states mass gives the effective density of states at 300 K, and can lie under the conductivity mass where a band isn't parabolic.", "Values are capped at 50 mₑ. A heavier mass is only rough, and the interpolation's noise can make it far too light.", "Coordinates of k are in the reciprocal axes of the conventional cell.", "The remaining notes are on the crystal's structure and ground state.", "In a crystal of molecules, the gap in r²SCAN+rVV10 was typically 35 to 45% narrower than by G₀W₀ in our tests."], "values": {"electron_mass_mₑ": 3.7, "electron_masses_by_direction_mₑ": {"at 13° from b": 1.6, "at 5° from [111]": 5.7, "at 14° from [10−1]": "over 50"}, "electron_density_of_states_mass_mₑ": 5.0, "effective_density_of_conduction_states_at_300_K_per_cm3": 2.8e+20, "conduction_bottom_at": "zone-boundary point k = (0.5, −0.5, 0)", "distance_to_the_next_conduction_band_eV": 0.19, "hole_mass_mₑ": 16, "hole_masses_by_direction_mₑ": {"at 5° from [1−1−1]": 7.7, "at 14° from [111]": 18, "at 6° from [01−1]": "over 50"}, "hole_density_of_states_mass_mₑ": 10, "effective_density_of_valence_states_at_300_K_per_cm3": 8.4e+20, "valence_top_at": "zone-boundary point k = (0.5, −0.5, 0)", "distance_to_the_next_valence_band_eV": 0.0}, "structure": {"cell": {"a": 7.968, "b": 9.766, "c": 9.917, "alpha": 115.08, "beta": 102.29, "gamma": 109.38}, "sites": [["C", "2i", 0.0848, 0.3952, 0.0775], ["C", "2i", 0.155, 0.214, 0.1787], ["C", "2i", 0.1742, 0.2846, 0.0839], ["C", "2i", 0.2321, 0.032, 0.2743], ["C", "2i", 0.209, 0.8272, 0.4708], ["C", "2i", 0.2083, 0.7422, 0.564], ["C", "2i", 0.2441, 0.1123, 0.1754], ["C", "2i", 0.2645, 0.6211, 0.5367], ["C", "2i", 0.2714, 0.5475, 0.6344], ["C", "2i", 0.3427, 0.4364, 0.6165], ["C", "2i", 0.3629, 0.3686, 0.7214], ["C", "2i", 0.3638, 0.1612, 0.0006], ["H", "2i", 0.0261, 0.3664, 0.9533], ["H", "2i", 0.03, 0.6199, 0.8782], ["H", "2i", 0.0708, 0.2349, 0.2505], ["H", "2i", 0.0593, 0.7898, 0.3973], ["H", "2i", 0.1022, 1.0127, 0.2996], ["H", "2i", 0.1986, 0.5299, 0.1534], ["H", "2i", 0.1621, 0.7836, 0.6633], ["H", "2i", 0.2316, 0.9093, 0.2115], ["H", "2i", 0.2216, 0.5882, 0.7313], ["H", "2i", 0.2836, 0.9673, 0.553], ["H", "2i", 0.295, 0.3469, 0.8922], ["H", "2i", 0.2809, 0.7928, 0.3891], ["H", "2i", 0.3131, 0.5797, 0.4389], ["H", "2i", 0.3598, 0.1151, 0.3919], ["H", "2i", 0.3959, 0.3958, 0.5224], ["H", "2i", 0.4802, 0.1921, 0.8461], ["H", "2i", 0.4671, 0.9383, 0.0871], ["O", "2i", 0.2838, 0.4059, 0.8272], ["O", "2i", 0.4488, 0.282, 0.7096], ["N", "2i", 0.2782, 0.2585, -0.005], ["N", "2i", 0.3466, 0.0845, 0.0862], ["N", "2i", 0.472, 0.1395, 0.9153]], "relaxed_in": "r²SCAN+rVV10", "starting_structure": "a measured one from the Crystallography Open Database"}, "ground_state": {"method": "r²SCAN+rVV10", "program": "dft", "energy_above_hull_meV_per_atom": 141, "magnetic_order": "none"}, "notes_on_the_results": {"notes": ["Electrons, whose edge lies at the zone-boundary point k = (0.5, −0.5, 0): 1.58 mₑ at 13° from b, 5.69 at 5° from [111] and 170 at 14° from [10−1], with a harmonic mean of 3.69. Their density-of-states mass, with all bands and valleys, is 5.01 mₑ. At the edge's own wavevector, the next band lies 0.35 eV higher. Among the states within 0.1 eV of the edge, that vertical distance falls to about 0.19 eV.", "Holes, whose edge lies at the zone-boundary point k = (0.5, −0.5, 0): 7.74 mₑ at 5° from [1−1−1], 18.4 at 14° from [111] and 130 at 6° from [01−1], with a harmonic mean of 15.7. Their density-of-states mass, with all bands and valleys, is 10.4 mₑ. At the edge's own wavevector, the next band lies 0.05 eV lower. Among the states within 0.1 eV of the edge, that vertical distance falls to zero.", "The remaining notes are on the crystal's structure and ground state.", "Its volume ends 8% smaller than in the measured structure from which it began. The calculation leaves out thermal and zero-point expansion."], "on_the_method": {"known_error": "We have no test on crystals of molecules or on bands as narrow as its electrons' and holes', whose masses depend strongly on the functional, and whose real carriers often hop as small polarons."}}, "run_times": {"this_property": ["r²SCAN+rVV10 single point with band energies, 5 runs (68 atoms, 18 k-points): from 13 s (bands at 50 k-points) to 51 s (bands at 114 k-points) on 16 vCPUs, summing to 2.9 min.", "BoltzTraP2, band interpolation and Boltzmann transport (68 atoms, 6 bands, 420 irreducible k-points): 4 s on 4 vCPUs (AMD EPYC).", "Together these used 47 vCPU-minutes."]}}